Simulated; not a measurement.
{"formula": "Mg2In6Sn", "space_group": "P-1", "property": "orbital make-up of the electronic states", "method": {"name": "r²SCAN, with Löwdin's projections of the states", "program": "our DFT code", "known_error": "In our tests on 61 crystals, our DFT code and VASP agreed within 0.05 eV on a centre and 1 point on a share nine times in ten, but another choice of orbitals often changes a share by 10 to 60% of itself, and typically moves a centre by 0.1 eV, or by 0.3 for an early metal's d and 0.7 for a metal's p."}, "notes": ["Our DFT code projects the states on free atoms' orbitals, made orthogonal by Löwdin's method, and our own script averages over energy, so counts and shares are approximate.", "A shell's centre is the mean energy of the middle 80% of its filled states, over all its element's atoms, and its marks are the means around their 10% and 90% points. Its count includes its share of the bonds, so a formally empty shell has one too.", "Energies are from the Fermi level, and states are counted down to −17 eV. A shell may have gaps between its marks, so its centre is a mean and needn't be a level. Weight in a distant band can pull a mark far out, and the centre too.", "Densities of states are of both spins, and are converged to about 5%, except beside narrow peaks and in dips. Those at the Fermi level are averaged over about 0.1 eV, so beside a steep edge they take in its tail.", "The rest of the states lies in shells that aren't named, such as most elements' outer s, or in no orbital, as between the atoms. Most metals' empty p shells aren't projected on, so their neighbours' counts and shares take in part of that weight.", "These states are calculated without spin–orbit coupling, which would split In 5p and Sn 5p."], "structure": {"cell": {"a": 4.689, "b": 7.23, "c": 7.065, "alpha": 97.6, "beta": 101.63, "gamma": 100.44}, "sites": [["Mg", "2i", 0.3199, 0.6722, 0.0031], ["In", "2i", 0.1022, 0.2985, 0.6824], ["In", "2i", 0.2961, 0.402, 0.3024], ["In", "2i", 0.3722, 0.9346, 0.6701], ["Sn", "1a", 0, 0, 0]], "relaxed_in": "r²SCAN", "starting_structure": "a calculated one from the Alexandria database"}, "values": {"filled_shells": {"In 5s": {"electrons_per_atom": 1.3, "centre_eV": -5.1, "lower_mark_eV": -8.5, "upper_mark_eV": -1.3}, "In 5p": {"electrons_per_atom": 2.1, "centre_eV": -3.23, "lower_mark_eV": -7.6, "upper_mark_eV": -0.6}, "Sn 5s": {"electrons_per_atom": 1.6, "centre_eV": -6.89, "lower_mark_eV": -9.5, "upper_mark_eV": -2.0}, "Sn 5p": {"electrons_per_atom": 2.7, "centre_eV": -3.12, "lower_mark_eV": -6.8, "upper_mark_eV": -0.7}}, "states_at_the_fermi_level_per_eV_per_atom": 0.4, "mean_states_per_eV_per_atom_in_ranges_from_the_fermi_level": {"−1.5 to 0 eV": 0.41, "−0.3 to 0 eV": 0.4, "0 to 0.3 eV": 0.38, "0 to 1.5 eV": 0.42}, "shares_at_the_fermi_level_percent": {"In 5p": 59, "In 5s": 18, "Sn 5p": 11, "Sn 5s": 3, "the rest": 9}, "states_at_the_fermi_level_per_eV_per_atom_of_its_element": {"In 5s": 0.11, "In 5p": 0.35, "Sn 5s": 0.1, "Sn 5p": 0.38}}, "ground_state": {"method": "r²SCAN", "program": "our DFT code", "energy_above_hull_meV_per_atom": 53, "magnetic_order": "none"}, "notes_on_the_results": {"notes": ["Within 1.5 eV of the Fermi level the density of states, per eV and atom and averaged over about 0.1 eV, is highest (0.46) at +1.25 eV. Within 1.5 eV of the Fermi level it is lowest (0.37) at −0.80 eV."]}, "run_times": {"this_property": ["Our DFT code, r²SCAN single point with density of states (9 atoms, 200 k-points, 1,500-point k-mesh for the density of states): 55 s on 16 vCPUs (AMD EPYC)."]}}